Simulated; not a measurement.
{"formula": "K3Ru2O6", "space_group": "R3", "property": "Mössbauer parameters", "of": {"nucleus": "99Ru"}, "method": {"name": "r²SCAN", "program": "dft", "known_error": "In our tests its isomer shifts missed 11 measured ones by 0.06 mm/s on average, of a range of 1.9."}, "notes": ["The parameters are for atoms at rest. Velocities are for the γ ray of 89.4 keV. The coupling is eQVzz, for the excited level's tabulated quadrupole moment Q of +231 mb (Stone, IAEA, INDC(NDS)-0833, 2021). A site's number counts its element's sites in the structure's order.", "The hyperfine field rests on the calculated magnetic order, leaves out its orbital and dipolar parts, which can be as large, and isn't given as a value. In our tests on two oxides, with parallel spins, it was 0.9 and 2.9 times the measured one.", "The isomer shift is against Ru metal, from the density at the nucleus by a straight line that is fitted to the measured shifts of 11 sites. Four of those are complex ions, which we calculated in salts of our own choice. We haven't compared this nucleus's calculated couplings with measured ones.", "The gradients are those of the magnetic state, whose order, uneven filling of the orbitals or slight distortion can give a site a gradient or an asymmetry that the structure's symmetry forbids.", "The gradient at Ru depends on how its open d shell is filled, which spin–orbit coupling, left out here, can change. In our tests on four salts of Fe with nearly degenerate d orbitals, the splittings were mostly 1.6 to 3 times too large.", "The remaining notes are on the crystal's structure and ground state.", "r²SCAN can choose the wrong magnetic order, or give one to a crystal that really has none."], "caution": "The crystal's structure or ground state is in some doubt; see the notes after the results.", "values": {"sites": {"Ru1": {"isomer_shift_mm_per_s": 0.0, "quadrupole_coupling_mm_per_s": -0.03, "Vzz_1e21_V_per_m2": -0.37, "asymmetry": 0.02, "Vzz_axis": "along c", "contact_hyperfine_field_T": null}, "Ru2": {"isomer_shift_mm_per_s": -0.21, "quadrupole_coupling_mm_per_s": 0.68, "Vzz_1e21_V_per_m2": 8.72, "asymmetry": 0.0, "Vzz_axis": "along c", "contact_hyperfine_field_T": null}, "Ru3": {"isomer_shift_mm_per_s": -0.18, "quadrupole_coupling_mm_per_s": 0.63, "Vzz_1e21_V_per_m2": 8.17, "asymmetry": 0.0, "Vzz_axis": "along c", "contact_hyperfine_field_T": null}, "Ru4": {"isomer_shift_mm_per_s": -0.02, "quadrupole_coupling_mm_per_s": -0.05, "Vzz_1e21_V_per_m2": -0.61, "asymmetry": 0.02, "Vzz_axis": "along c", "contact_hyperfine_field_T": null}}, "mean_isomer_shift_mm_per_s": -0.1}, "structure": {"cell": {"a": 10.832, "c": 10.332}, "sites": [["K", "9b", 0.0246, 0.3963, 0.0034], ["K", "9b", 0.0652, 0.7048, 0.6667], ["Ru", "3a", 0, 0, 0.1696], ["Ru", "3a", 0, 0, 0.4084], ["Ru", "3a", 0, 0, 0.669], ["Ru", "3a", 0, 0, 0.9067], ["O", "9b", 0.0211, 0.1437, 0.0385], ["O", "9b", 0.0303, 0.1459, 0.5388], ["O", "9b", 0.1539, 0.1304, 0.2834], ["O", "9b", 0.158, 0.1215, 0.7925]], "relaxed_in": "r²SCAN", "starting_structure": "a guess, made by putting other elements into another crystal's structure, and relaxing or resizing it with learned potentials"}, "ground_state": {"method": "r²SCAN", "program": "dft", "energy_above_hull_meV_per_atom": 0, "magnetic_order": "antiferromagnetic"}, "notes_on_the_results": {"notes": ["At Ru1 the calculation gives a contact hyperfine field of size 31.5 T.", "At Ru2 the calculation gives a contact hyperfine field of size 12.7 T.", "At Ru3 the calculation gives a contact hyperfine field of size 13.4 T.", "At Ru4 the calculation gives a contact hyperfine field of size 30.5 T.", "By Löwdin's projections, Ru2's d orbitals hold 6.31 electrons, and dxy + dx²−y² − (dxz + dyz)/2 − dz² is +0.41, with z along the axis of Vzz; Ru3's d orbitals hold 6.29 electrons, and dxy + dx²−y² − (dxz + dyz)/2 − dz² is +0.38, with z along the axis of Vzz; Ru4's d orbitals hold 6.15 electrons, and dxy + dx²−y² − (dxz + dyz)/2 − dz² is +0.11, with z along the axis of Vzz. These counts move charge from anions to cations, so they compare only between sites with like neighbours, and to about 0.03 electron. A positive imbalance makes Vzz more positive, but uneven p orbitals, which aren't counted, often outweigh it.", "The remaining notes are on the crystal's structure and ground state.", "Without a U, the gap in r²SCAN of a compound with moments on an open d shell can be several times too narrow.", "The ground state leaves out spin–orbit coupling, which is strong on Ru, and can change or remove the moments, and with them the order and any gap."]}, "run_times": {"this_property": ["r²SCAN single point with electric field gradients (44 atoms, 64 k-points, spin-polarised): 91 s on 16 vCPUs (AMD EPYC).", "r²SCAN single point (44 atoms, 64 k-points, spin-polarised): 2.2 min on 16 vCPUs (AMD EPYC).", "Together these used 60 vCPU-minutes."]}}